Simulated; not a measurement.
{"material": "amorphous SiO₂/largely crystalline HfO₂ with an oxide layer of 75% Nb and 25% Ba", "family": "dipole layers between amorphous silica and largely crystalline hafnia", "design": {"dopant": "Nb", "codopant": "Ba", "share": 25}, "added_cations_1e14_per_cm2": {"Ba": 1.81, "Nb": 5.44}, "method": "Learned potentials made this structure. NEP89 quenched the two films, and PET-MAD relaxed them, and then, with every mass set to 25 u, melted the middle of the stack at 5000 K, held it at 3200 K for 4.5 ps, cooled it to 1400 K in 9 ps and then to 100 K, and relaxed it. r²SCAN at 500 eV (PAW, Γ point, dipole correction) then relaxed it for up to 12 steps, towards 0.12 eV/Å. Atoms tagged 0 stayed where the potentials put them, and those tagged 2 moved as one body. The undoped stacks' and crystalline oxides' values were calculated beforehand in the DFT code, with the same PAW files. A threshold shift is the vacuum step of a blank, which is the same stack with a layer of HfO₂, less this stack's.", "check_against_measurements": "This method missed its check: for six elements, differences between mean shifts were 0.32 V off, where 0.25 was allowed and predicting no change gives 0.44. That supports a large change's direction, and not its size. The other quantities are unchecked. No measured shift was compared for Ba. No measured shift was compared for Nb.", "limits": "There is no silicon channel, gate metal or fixed charge, and the layer was put at the interface by hand. The potentials have no explicit long-range electrostatics. PET-MAD's energies favour large dipoles more than r²SCAN's do, so it probably exaggerates differences between layers. The slab's free faces can set its gap. The melt's height is fixed by an assumed volume for each oxide, which the added thickness mostly repeats.", "note": "This is one small glass. Its step scatters from glass to glass by 0.6 to 1.2 V, depending on the layer, so only the mean of many is a prediction. A state's shares are as the DFT code divides it among the atoms, and another division would give other shares.", "zero_of_the_shifts": "The blank only adds HfO₂ to HfO₂, which should shift nothing, yet its vacuum step lies 0.26 ± 0.05 V from that of the stack with no layer, for an unknown cause. So the zero of these shifts is unsure by about that much, and those from the blank were mostly more negative than the measured ones.", "threshold_shift_of_all_cells_V": {"mean": -0.672, "standard_error": 0.066, "cells": 127, "mean_from_the_stack_with_no_layer": -0.406}, "r2SCAN": {"vacuum_step_hafnia_less_silica_eV": 0.401, "slab_gap_eV": 2.983, "highest_filled_state_shares": {"O": 0.95, "Si": 0.0, "Hf": 0.05, "Ba": 0.0, "Nb": 0.0}, "lowest_empty_state_shares": {"O": 0.33, "Si": 0.0, "Hf": 0.03, "Ba": 0.0, "Nb": 0.63}, "threshold_shift_V": -2.096, "largest_force_left_eV_per_angstrom": 0.095, "dopants": {"Ba": {"effective_coordination_number": 3.91, "oxygen_bond_angstrom": 2.586, "share_of_its_oxygens_on_Si": 0.0, "share_of_its_oxygens_on_Hf": 0.5}, "Nb": {"effective_coordination_number": 4.51, "oxygen_bond_angstrom": 1.894, "share_of_its_oxygens_on_Si": 0.12, "share_of_its_oxygens_on_Hf": 0.58}}, "Si_O_Si_bridges": 46, "oxygens_on_one_Si": 4, "O_O_bonds": 0}, "structure_from_the_learned_potentials": {"cell_angstrom": [10.5, 10.5, 30.0], "elements": "O O O O O Si Si O O O O O O O Si O O Si O O O Si Si Si Si O O Si O O O Si O Si O O O O O O O Si O O O Si O Si O O Si Si O O Si O Si O O Si Si O O O Si O Si O O Si O Si O O O O Hf Hf O Hf Hf O O O O O O O O Hf O O Hf Hf O Hf O Hf Hf O O O Hf O Hf Hf O Hf O Hf O O O O Hf O Hf Hf O Hf O Hf O Hf O O O O O O O O O O O O O O O Hf Hf Hf O O O O O Ba O O Ba O O Nb O O O Nb Nb O O Nb Nb O O O O O Nb", "tags": "0001000011000001111000010111010011111001001001101011111011010011100111102112122122111112222121222111112112221121221212221112111222121122212121121111111111111111111111111", "positions_angstrom": [[8.595, 2.858, 5.29], [7.49, 2.323, 7.6], [4.572, 2.184, 7.885], [4.89, 6.582, 11.796], [8.938, 7.068, 8.542], [7.246, 3.088, 6.191], [4.482, 1.883, 6.296], [7.182, 4.684, 6.474], [5.319, 2.035, 12.511], [4.694, 0.235, 9.598], [0.291, 10.341, 7.955], [3.583, 8.041, 5.838], [9.866, 8.601, 6.249], [5.073, 6.066, 6.402], [10.054, 2.414, 5.892], [8.036, 5.68, 10.776], [2.151, 5.797, 12.061], [4.711, 1.846, 9.462], [3.566, 2.368, 10.506], [5.875, 2.416, 5.612], [7.478, 7.368, 6.44], [3.532, 6.531, 6.442], [8.811, 2.454, 8.522], [5.587, 7.921, 11.1], [6.568, 6.095, 6.977], [8.923, 3.691, 9.527], [2.449, 9.509, 10.56], [3.68, 2.231, 12.163], [2.935, 6.519, 7.963], [3.523, 5.072, 9.971], [10.207, 0.818, 5.554], [3.209, 9.513, 6.426], [4.087, 4.165, 12.456], [10.102, 8.859, 11.769], [0.79, 9.702, 12.52], [3.223, 0.626, 12.429], [9.004, 1.142, 9.436], [2.65, 5.409, 5.629], [6.499, 6.269, 8.598], [6.138, 2.401, 10.048], [4.184, 0.282, 6.05], [2.167, 3.931, 6.17], [1.004, 5.734, 9.718], [8.343, 9.506, 8.067], [10.048, 2.59, 7.502], [7.714, 6.697, 9.562], [2.374, 2.707, 13.114], [9.527, 10.202, 8.964], [10.155, 4.663, 11.74], [0.786, 3.398, 5.466], [3.712, 5.424, 11.54], [2.419, 9.786, 12.169], [9.928, 9.34, 10.252], [4.568, 8.21, 9.909], [0.699, 5.879, 11.312], [2.064, 4.099, 7.804], [3.681, 9.487, 9.51], [3.125, 8.623, 13.063], [1.741, 9.798, 5.83], [8.743, 4.248, 11.008], [8.673, 8.107, 7.273], [3.147, 9.31, 8.028], [10.464, 7.261, 11.764], [3.601, 3.281, 15.626], [7.266, 9.915, 12.568], [3.262, 2.797, 5.765], [2.335, 5.307, 8.875], [7.075, 7.877, 10.447], [7.431, 0.724, 11.65], [6.637, 2.14, 11.581], [8.658, 9.019, 12.528], [0.245, 10.005, 6.365], [3.862, 2.705, 24.643], [4.966, 2.718, 21.082], [8.838, 8.465, 15.661], [1.42, 2.704, 24.704], [8.936, 1.011, 20.531], [2.569, 4.454, 24.278], [9.069, 7.953, 22.689], [1.234, 6.115, 19.684], [10.481, 6.203, 23.179], [9.11, 9.709, 24.639], [1.32, 2.832, 17.42], [0.803, 6.269, 17.681], [8.553, 0.625, 16.56], [4.774, 9.687, 21.046], [5.483, 4.676, 18.748], [9.109, 2.708, 24.642], [6.668, 2.706, 24.696], [2.568, 0.953, 24.277], [6.349, 0.956, 22.878], [9.458, 6.061, 16.153], [7.815, 4.455, 24.27], [4.064, 4.462, 20.297], [1.42, 9.702, 24.702], [10.483, 2.705, 23.173], [9.072, 0.962, 22.686], [0.994, 9.586, 19.4], [4.099, 1.0, 20.488], [10.28, 6.02, 21.107], [3.226, 6.172, 19.381], [6.623, 5.085, 16.061], [2.568, 7.952, 24.279], [2.96, 9.185, 18.839], [1.241, 2.603, 19.47], [5.231, 6.206, 23.169], [6.345, 4.456, 22.88], [7.816, 7.955, 24.271], [8.863, 3.402, 16.614], [6.463, 6.404, 19.149], [3.821, 0.956, 22.692], [3.425, 2.748, 19.064], [6.669, 6.206, 24.695], [3.862, 9.708, 24.649], [8.772, 8.14, 20.638], [3.82, 7.96, 22.692], [3.842, 7.906, 20.435], [7.818, 0.956, 24.269], [1.097, 0.955, 22.888], [10.484, 9.703, 23.172], [7.915, 2.673, 20.193], [8.914, 4.412, 20.486], [10.294, 9.697, 21.08], [5.231, 2.705, 23.17], [8.021, 7.639, 18.229], [10.33, 2.69, 21.065], [7.721, 6.379, 20.705], [1.095, 4.456, 22.892], [1.422, 6.203, 24.71], [3.864, 6.206, 24.646], [5.193, 8.0, 18.764], [6.67, 9.706, 24.697], [7.829, 9.825, 20.344], [1.041, 4.338, 15.065], [9.066, 4.461, 22.687], [3.818, 4.46, 22.689], [9.11, 6.205, 24.651], [4.833, 0.588, 18.607], [1.097, 7.95, 22.89], [0.056, 4.448, 16.935], [5.23, 9.706, 23.174], [4.065, 2.132, 17.286], [6.06, 9.521, 16.762], [6.347, 7.957, 22.88], [5.905, 9.085, 12.189], [2.135, 0.798, 20.17], [3.307, 0.424, 16.596], [7.956, 6.206, 14.181], [2.033, 4.275, 20.405], [7.969, 4.987, 18.655], [0.576, 0.797, 16.014], [5.868, 7.668, 14.477], [3.603, 8.345, 16.099], [9.709, 7.58, 17.321], [10.354, 0.903, 19.047], [7.128, 10.44, 14.077], [1.846, 7.93, 20.525], [7.6, 9.86, 15.823], [7.135, 3.89, 17.262], [5.982, 2.421, 16.984], [0.4, 9.148, 17.368], [4.088, 7.681, 14.459], [4.319, 9.486, 17.575], [10.232, 7.833, 19.289], [3.473, 5.928, 14.483], [10.39, 4.28, 19.032], [5.113, 6.253, 20.968], [7.763, 3.321, 11.925], [2.709, 4.149, 14.326]]}, "structure_after_r2SCAN": {"cell_angstrom": [10.5, 10.5, 30.0], "elements": "O O O O O Si Si O O O O O O O Si O O Si O O O Si Si Si Si O O Si O O O Si O Si O O O O O O O Si O O O Si O Si O O Si Si O O Si O Si O O Si Si O O O Si O Si O O Si O Si O O O O Hf Hf O Hf Hf O O O O O O O O Hf O O Hf Hf O Hf O Hf Hf O O O Hf O Hf Hf O Hf O Hf O O O O Hf O Hf Hf O Hf O Hf O Hf O O O O O O O O O O O O O O O Hf Hf Hf O O O O O Ba O O Ba O O Nb O O O Nb Nb O O Nb Nb O O O O O Nb", "tags": "0001000011000001111000010111010011111001001001101011111011010011100111102112122122111112222121222111112112221121221212221112111222121122212121121111111111111111111111111", "positions_angstrom": [[8.595, 2.858, 5.29], [7.49, 2.323, 7.6], [4.572, 2.184, 7.885], [4.874, 6.651, 11.735], [8.938, 7.068, 8.542], [7.246, 3.088, 6.191], [4.482, 1.883, 6.296], [7.182, 4.684, 6.474], [5.35, 2.05, 12.516], [4.612, 0.275, 9.629], [0.291, 10.341, 7.955], [3.583, 8.041, 5.838], [9.866, 8.601, 6.249], [5.073, 6.066, 6.402], [10.054, 2.414, 5.892], [8.042, 5.644, 10.755], [2.166, 5.888, 12.031], [4.682, 1.879, 9.481], [3.574, 2.453, 10.534], [5.875, 2.416, 5.612], [7.478, 7.368, 6.44], [3.532, 6.531, 6.442], [8.811, 2.454, 8.522], [5.641, 7.945, 11.055], [6.568, 6.095, 6.977], [8.946, 3.69, 9.518], [2.563, 9.282, 10.63], [3.716, 2.249, 12.202], [2.935, 6.519, 7.963], [3.518, 5.089, 9.968], [10.207, 0.818, 5.554], [3.209, 9.513, 6.426], [4.109, 4.228, 12.453], [10.116, 8.858, 11.762], [0.833, 9.653, 12.504], [3.172, 0.656, 12.295], [9.007, 1.142, 9.428], [2.65, 5.409, 5.629], [6.499, 6.269, 8.598], [6.135, 2.397, 10.038], [4.184, 0.282, 6.05], [2.167, 3.931, 6.17], [0.997, 5.732, 9.698], [8.343, 9.506, 8.067], [10.048, 2.59, 7.502], [7.727, 6.677, 9.565], [2.63, 2.67, 13.388], [9.527, 10.202, 8.964], [10.194, 4.652, 11.721], [0.786, 3.398, 5.466], [3.711, 5.477, 11.537], [2.469, 9.742, 12.202], [9.955, 9.352, 10.243], [4.744, 8.247, 9.766], [0.711, 5.894, 11.299], [2.064, 4.099, 7.804], [3.72, 9.448, 9.509], [3.192, 8.738, 13.252], [1.741, 9.798, 5.83], [8.772, 4.235, 11.009], [8.673, 8.107, 7.273], [3.147, 9.31, 8.028], [10.434, 7.254, 11.726], [3.915, 3.409, 15.846], [7.279, 9.929, 12.571], [3.262, 2.797, 5.765], [2.335, 5.307, 8.875], [7.152, 7.866, 10.466], [7.441, 0.718, 11.615], [6.655, 2.132, 11.565], [8.684, 9.047, 12.528], [0.245, 10.005, 6.365], [4.04, 2.709, 24.787], [5.129, 2.729, 21.225], [8.964, 8.506, 15.757], [1.598, 2.708, 24.848], [9.119, 0.991, 20.69], [2.747, 4.458, 24.422], [9.248, 7.957, 22.833], [1.414, 6.149, 19.808], [10.659, 6.207, 23.323], [9.288, 9.713, 24.784], [1.474, 2.849, 17.53], [1.004, 6.311, 17.805], [8.881, 0.749, 16.313], [4.947, 9.698, 21.186], [5.618, 4.665, 18.868], [9.288, 2.712, 24.786], [6.846, 2.71, 24.841], [2.746, 0.957, 24.421], [6.527, 0.96, 23.022], [9.691, 6.119, 16.246], [7.993, 4.459, 24.415], [4.221, 4.462, 20.444], [1.598, 9.706, 24.846], [10.661, 2.709, 23.317], [9.25, 0.966, 22.83], [1.186, 9.62, 19.524], [4.255, 1.015, 20.664], [10.467, 6.061, 21.238], [3.407, 6.203, 19.532], [6.787, 5.152, 16.197], [2.747, 7.956, 24.423], [3.173, 9.245, 18.946], [1.405, 2.617, 19.583], [5.409, 6.21, 23.313], [6.523, 4.46, 23.024], [7.994, 7.959, 24.415], [9.084, 3.51, 16.646], [6.634, 6.364, 19.303], [4.0, 0.96, 22.836], [3.587, 2.747, 19.208], [6.847, 6.21, 24.839], [4.04, 9.712, 24.793], [8.986, 8.109, 20.785], [3.998, 7.964, 22.836], [4.024, 7.925, 20.587], [7.996, 0.96, 24.413], [1.275, 0.959, 23.032], [10.662, 9.707, 23.317], [8.102, 2.661, 20.4], [9.106, 4.39, 20.644], [10.493, 9.703, 21.213], [5.409, 2.709, 23.314], [8.22, 7.562, 18.346], [10.526, 2.707, 21.192], [7.917, 6.356, 20.837], [1.273, 4.46, 23.036], [1.6, 6.207, 24.854], [4.043, 6.21, 24.79], [5.416, 8.024, 18.894], [6.848, 9.71, 24.841], [8.039, 9.794, 20.482], [1.353, 4.434, 15.212], [9.244, 4.465, 22.831], [3.996, 4.464, 22.833], [9.288, 6.209, 24.795], [5.103, 0.63, 18.811], [1.275, 7.954, 23.034], [0.289, 4.496, 17.055], [5.409, 9.71, 23.318], [4.382, 2.185, 17.473], [6.384, 9.697, 16.934], [6.525, 7.961, 23.024], [5.915, 9.123, 12.133], [2.299, 0.819, 20.304], [3.651, 0.507, 16.746], [8.111, 6.269, 14.368], [2.201, 4.295, 20.522], [8.112, 4.918, 18.817], [0.952, 0.802, 16.067], [6.049, 7.807, 14.494], [3.901, 8.423, 16.24], [9.889, 7.622, 17.441], [10.519, 0.917, 19.179], [7.131, 10.46, 14.067], [2.039, 7.977, 20.651], [7.806, 9.97, 15.794], [7.372, 3.921, 17.343], [6.302, 2.394, 17.104], [0.566, 9.191, 17.477], [4.271, 7.791, 14.577], [4.642, 9.535, 17.788], [10.43, 7.86, 19.399], [3.721, 6.011, 14.507], [10.565, 4.316, 19.142], [5.307, 6.26, 21.09], [7.796, 3.293, 11.905], [3.015, 4.201, 14.505]]}, "run_times": ["melt and quench of 2 cells with the learned potential PET-MAD, 64 runs (169 atoms): 2,236 to 5,344 s each on 4 vCPUs (AMD EPYC, Intel Xeon).", "r²SCAN relaxation, 127 runs (169 atoms): 127 to 1,087 s each on 16 vCPUs (AMD EPYC, Intel Xeon).", "HSE06 single point, 4 runs (169 atoms): 777 to 958 s each on 16 vCPUs (Intel Xeon)."]}